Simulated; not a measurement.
{"formula": "Sr4Ag2O", "space_group": "I4/mmm", "property": "optical response and colour of a metal", "method": {"name": "r²SCAN", "program": "dft", "known_error": "In our tests on 21 metals, its reflectance near 633 nm missed the measured one by 4 percentage points in the median, but by 19 to 28 in copper, TiN and AuAl₂, and in an earlier test by 38 in VN."}, "notes": ["The spectrum is that of independent particles, without local fields or spin–orbit coupling. The free electrons' damping isn't calculated, but taken as 0.1 eV. The transitions between bands are smeared by 0.1 eV, and their lifetimes, which would smooth peaks and dips, are left out.", "A reflectance is a flat surface's at normal incidence, and the colour is that of its mirror reflection in daylight. They and ε are means over polarisations. The film is free-standing and has that mean ε, and the sunlight is AM1.5G. The sphere is far smaller than the wavelength, and a value for a range is a mean over photon energy. The dip is the lowest clear local minimum from 390 to 750 nm, and its place is only rough.", "r²SCAN puts the filled d bands of Ag too high, so any transitions from them begin too low, in a true metal by some tenths of an eV.", "The lowest plasmon is taken as the first energy at which ε₁ rises through zero with an ε₂ under 2, or under 5 if that zero is sharp. The strongest peak of energy loss can lie far higher."], "structure": {"cell": {"a": 4.996, "c": 16.751}, "sites": [["Sr", "4c", 0, 0.5, 0], ["Sr", "4e", 0, 0, 0.1738], ["Ag", "4e", 0, 0, 0.3659], ["O", "2a", 0, 0, 0]], "relaxed_in": "r²SCAN", "starting_structure": "a calculated one from the Alexandria database"}, "values": {"unscreened_plasma_energy_of_free_electrons_eV": 3.07, "least_unscreened_plasma_energy_over_polarisations_eV": 1.87, "polarisation_of_plasmon_and_onset": "across c", "lowest_plasmon_eV": 2.67, "interband_onset_eV": null, "width_of_clear_window_above_plasmon_eV": 0.05, "reflectance_percent": {"450 nm": 10, "550 nm": 55, "633 nm": 62, "650 nm": 63}, "permittivity_at_633_nm": {"ε1": -4.8, "ε2": 5.1}, "dip_in_reflectance": {"wavelength_nm": 450, "reflectance_percent": 10}, "interband_ε2": {"0.5 eV": 32, "0.75 eV": 23, "1 eV": 23, "1.25 eV": 25, "1.5 eV": 10, "2 eV": 4.8, "3 eV": 3.9, "5 eV": 2.0}, "plasmonic_quality_−ε1/ε2_at_633_nm": 0.94, "colour_CIELAB": {"L*": 79, "a*": -15, "b*": 44, "C*": 47}, "sunlight_absorbed_by_an_opaque_piece_percent": 43, "daylight_through_a_10_nm_film_percent": 65, "width_of_hyperbolic_range_eV": 0.0, "absorption_of_a_small_sphere_in_water_um2_per_um3": {"400 to 700 nm": 45, "700 to 1350 nm": 8.6}, "mean_interband_ε2_from_800_to_2500_nm": 23}, "ground_state": {"method": "r²SCAN", "program": "dft", "energy_above_hull_meV_per_atom": 80, "magnetic_order": "none"}, "notes_on_the_results": {"notes": ["The free electrons' plasma energy is 3.07 eV (3.5 across c and 1.9 along c). The plasmon is given for light polarised across c, where the crystal conducts best. With the transitions between bands, the lowest plasmon lies at 2.67 eV, where that polarisation's ε₁ rises through zero and ε₂, with the free electrons' part, is 0.92. By axis, the lowest plasmons are: 2.67 eV across c and 2.63 eV (a zero at 0.23 eV is too damped) along c.", "Up to 8 eV, the mean ε₂ of the transitions between bands has local peaks of 5.4 at 3.4 eV and 3.4 at 5.7 eV. For light polarised across c, the ε₂ of the transitions between bands is already over 1 at 0.3 eV, the lowest energy that is looked at, so no onset is given. But it falls under 1 higher up. Counting only energies below 5 eV, it stays there longest from 2.48 eV, and that stretch ends at 2.73 eV. It stays under 1 from the plasmon up to 2.73 eV, which is a clear window of 0.05 eV, less than the transitions are smeared by.", "At 633 nm, by axis, ε is −5.8 + 3.6i across c and −3.0 + 8.2i along c. Depending on the polarisation, it reflects 69% across c and 48% along c, a contrast of 20 points by the unrounded values.", "Between 0.5 and 5 eV, a small sphere of it in water absorbs with its most prominent peak at 2.43 eV, where its cross-section for each volume is 131 μm² per μm³ and ε is −3.1 + 1.4i for the polarisation that absorbs most. The sphere's plasmon needs ε₁ near −3.5 and a small ε₂.", "From 5.94 eV to 6.60 eV, ε₁ is negative for one polarisation and positive for another, and that is the widest of several such stretches. But to count as hyperbolic it has to be larger in size than ε₂ in both, and no such range is 0.05 eV wide. Within that stretch it comes nearest at 6.11 eV, where ε is 0.63 + 2.1i across c and −0.57 + 1.9i along c."]}, "run_times": {"this_property": ["r²SCAN single point with independent-particle optics (7 atoms, 288 k-points, 144-point k-mesh for the optics, 120 bands, k·p interpolation between the k-points): 30 s on 4 vCPUs (AMD EPYC)."]}}